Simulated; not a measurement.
{"formula": "Sr2ScPd3As4", "space_group": "P-4m2", "property": "relaxed structure and formation energy", "method": {"name": "r²SCAN", "program": "dft", "known_error": "On compounds other than oxides and halides in our tests, it missed measured formation enthalpies by 0.06 eV per atom and volumes by 1.6% on average. Its competing phases and elements may have used any of our builds. Put on one zero, their energies agreed within 0.13 meV per atom in nine of ten, but about one magnetic run in fifty ended in another state."}, "notes": ["A learned potential took the relaxation's first steps, and DFT finished it. No distortion of lower symmetry was looked for, except any that an order of spins or orbitals brings, so the crystal may be unstable against one.", "The hull is built from a list of measured and predicted phases of these elements, in the same method. Most of those were relaxed by a learned potential and then loosely by DFT, which in a few left the potential's cell as it was.", "In our tests the cohesive energies of 22 transition metals missed by 0.4 eV per atom on average, and a compound carries its elements' errors in proportion.", "The states at the Fermi level are averaged over about 0.1 eV.", "A label such as Pd1 counts that element's sites, in the structure's order.", "Our list of phases has no other structure of this formula, so none was compared."], "values": {"formation_energy_eV_per_atom": -1.003, "energy_above_hull_meV_per_atom": 76, "cohesive_energy_eV_per_atom": 4.14, "band_gap_eV": 0.0, "states_at_fermi_level_per_eV_per_atom": 0.38, "unenhanced_sommerfeld_coefficient_mJ_per_K2_per_mol_of_atoms": 0.91, "density_g_per_cm3": 6.67, "volume_Å3_per_atom": 20.89, "magnetic_order": "none", "dimensions_of_bonding": 3, "is_polar": false, "nearest_neighbours_Å": {"Pd–As": 2.52, "Sc–As": 2.68, "Sr–As": 3.34}, "neighbours": {"Sr": "8 As (4 at 3.34 and 4 at 3.39 Å) and 4 Pd at 3.37 Å", "Sc": "4 As at 2.68 Å and 4 Pd at 3.12 Å [ScAs₄ tetrahedron]", "Pd1": "4 As at 2.68 Å and 4 Sc at 3.12 Å [PdAs₄ tetrahedron]", "Pd2": "5 As (4 at 2.52 and 1 at 2.61 Å) [distorted PdAs₅ square pyramid]", "As1 and As2": "4 Pd at 2.52 Å and 4 Sr at 3.34 Å", "As3": "3 Pd (1 at 2.61 and 2 at 2.68 Å), 2 Sc at 2.68 Å and 4 Sr at 3.39 Å"}, "shortest_distances_of_other_pairs_Å": {"Sr–Sc": 3.61, "Pd–Pd": 3.97}, "lowest_mixture_of_other_formulas": [{"formula": "Sr2Pd3As3", "space_group": "Immm", "share_of_atoms": 0.8, "formation_energy_eV_per_atom": -0.951, "structure_is_by_analogy": true}, {"formula": "ScAs", "space_group": "Fm-3m", "share_of_atoms": 0.2, "formation_energy_eV_per_atom": -1.593, "structure_is_from": "the Materials Project"}], "energy_above_that_mixture_meV_per_atom": 76}, "structure": {"cell": {"a": 4.413, "c": 10.725}, "sites": [["Sr", "2g", 0, 0.5, 0.2668], ["Sc", "1a", 0, 0, 0], ["Pd", "1b", 0.5, 0.5, 0], ["Pd", "2g", 0, 0.5, 0.6141], ["As", "1c", 0.5, 0.5, 0.5], ["As", "1d", 0, 0, 0.5], ["As", "2g", 0, 0.5, 0.8576]], "relaxed_in": "r²SCAN", "before_relaxation": {"source": "a calculated one from the Alexandria database", "space_group": "P-4m2", "cell": {"a": 4.382, "c": 11.058}, "sites": [["Sr", "2g", 0, 0.5, 0.2626], ["Sc", "1a", 0, 0, 0], ["Pd", "1b", 0.5, 0.5, 0], ["Pd", "2g", 0, 0.5, 0.6219], ["As", "1c", 0.5, 0.5, 0.5], ["As", "1d", 0, 0, 0.5], ["As", "2g", 0, 0.5, 0.8578]]}}, "notes_on_the_results": {"notes": ["Through its 8 As, Sr shares faces with 4 Sr and 5 Pd, edges with 4 Sr, 2 Sc and 2 Pd, and corners with 4 Sr, 4 Sc and 8 Pd. Through its 4 As, Sc shares edges with 4 Sr and 4 Pd, and corners with 8 Sr, 4 Sc (Sc–As–Sc 111°) and 4 Pd. Through its 4 As, Pd1 shares edges with 4 Sr and 4 Sc, and corners with 8 Sr and 8 Pd (Pd–As–Pd 111 to 125°). Through its 5 As, Pd2 shares faces with 5 Sr, edges with 4 Pd, and corners with 4 Sr, 2 Sc and 6 Pd (Pd–As–Pd 122 to 125°).", "The formation energy is relative to fcc Sr (ferromagnetic in r²SCAN, unlike the real metal; the moments lower that metal by about 8 meV per Sr atom), hcp Sc (ferromagnetic in r²SCAN, unlike the real metal; the moments lower that metal by about 40 meV per Sc atom), fcc Pd (ferromagnetic in r²SCAN, unlike the real metal; the moments lower that metal by about 10 meV per Pd atom) and black As (not its usual form).", "No lower state came from starting with parallel spins."]}, "run_times": {"relaxation_and_ground_state": ["The learned potential PET-MAD, first guess at the structure, which DFT may not use (10 atoms): 15 s on 4 vCPUs (AMD EPYC).", "r²SCAN single point, 5 runs (10 atoms): from 11 s (144 k-points, light settings) to 33 s (432 k-points) on 4 vCPUs (AMD EPYC), summing to 1.7 min.", "r²SCAN relaxation (10 atoms, 196 k-points, 4 steps): 9 s on 16 vCPUs (AMD EPYC).", "r²SCAN single point with band energies (10 atoms, 256 k-points, bands at 121 k-points): 15 s on 16 vCPUs (AMD EPYC).", "Together these used 14 vCPU-minutes."]}}